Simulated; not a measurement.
{"formula": "KFeMo2O8", "space_group": "C2/c", "property": "lattice thermal conductivity", "of": {"temperature_K": 300}, "method": {"name": "the phonons' Boltzmann equation with three-phonon, four-phonon and isotope scattering but none by spins, and wave-like tunnelling between branches, on forces from r²SCAN+U", "program": "The DFT code, phono3py 4.13 and FourPhonon 1.3, with our own scripts for the force constants", "known_error": "In our tests near 300 K, some in PBEsol, crystals that were too anharmonic for this method or had imaginary modes came out at 0.3 to 4 times the measured value."}, "notes": ["The crystal is taken as perfectly ordered, and any mixing of its elements on one kind of site, as in a solid solution, would usually lower the conductivity, and greatly if their masses differ widely.", "The forces are those of the antiferromagnetic state that was calculated, at 0 K. Heat that the spins carry is left out, and so is their scattering of phonons. That scattering would lower the lattice's part, above all where the spins are disordered. In our test at 300 K, MnF₂, MnO and MnTe, and NiO and Fe₂O₃ with a U, came out at 0.7 to 1.4 times their measured conductivities, but Cr₂O₃ at 3.4 times.", "An element's sites are numbered in the order in which the structure lists them.", "Wavevectors q are in the reciprocal axes of the conventional cell.", "The remaining notes are on the crystal's structure and ground state.", "In our tests on oxides, the gap in r²SCAN with a U missed measured ones by 0.5 eV on average, and was about as often too wide as too narrow.", "r²SCAN+U can choose the wrong magnetic order, or give one to a crystal that really has none."], "caution": "Some of these results are doubtful; see the notes after them.", "structure": {"cell": {"a": 9.866, "b": 5.606, "c": 14.361, "beta": 90.8}, "sites": [["K", "4e", 0, 0.0542, 0.25], ["Fe", "4a", 0, 0, 0], ["Mo", "8f", 0.1711, 0.4779, 0.6186], ["O", "8f", 0.0766, 0.2097, 0.5998], ["O", "8f", 0.0924, 0.2795, 0.0601], ["O", "8f", 0.1584, 0.0596, 0.4185], ["O", "8f", 0.1729, 0.4592, 0.2359]], "relaxed_in": "r²SCAN+U (U = 2.5 eV on Fe and 2.7 eV on Mo)", "starting_structure": "a calculated one from the Materials Project"}, "values": {"conductivity_W_per_m_K": null}, "ground_state": {"method": "r²SCAN+U", "program": "dft", "energy_above_hull_meV_per_atom": 0, "magnetic_order": "antiferromagnetic"}, "notes_on_the_results": {"notes": ["The conductivity isn't settled, since the calculation gives its phonons a mean width of 11.2% of their frequencies, which is too wide for the method, whose limit is 8%. That width may be the method's error, since the crystal has stiff bonds, with phonons up to 982 cm⁻¹, and where such bonds swing, as in a molecular ion, this method can overstate four-phonon scattering. Without four-phonon scattering, whose calculated rates are unsure once they are so high, the mean width would be 5.5%. The fitted force constants give no imaginary phonon.", "The solution itself came to 0.96 W/(m K), as a mean over directions. That and the figures below may be far off, and count as no values. In our tests, crystals that were too anharmonic mostly came out at 0.4 to 0.9 times their measured conductivities, but CuI at 4 times. The force constants were fitted to the forces in 36 randomly displaced supercells, with Born charges found by perturbation theory with PBEsol+U, on the crystal as relaxed in that, with a U of 3.5 eV on Fe and 4.38 eV on Mo.", "By direction, the solution came to 1.20 W/(m K) along a, 1.07 along b and 0.62 along c.", "The heat capacity is 1.90 MJ/(m³ K). In displacements as large as classical thermal motion's, the cubic forces are 15% of the harmonic ones. The strongest bonds set that figure, which says little of a loosely held atom. Over all the modes, most of which carry little heat, the phonons' widths are on average 11.2% of their frequencies, and would be 5.5% without four-phonon scattering. Four-phonon collisions make 43% of the scattering of those that carry the heat.", "Half of the heat is carried by phonons below 92 cm⁻¹, and nine tenths below 332, in a spectrum that reaches 982 and whose widest gap runs from 424 to 761. Half is carried by free paths of over 0.83 nm, in modes that hold 7.6% of the heat capacity. Half is carried by phonons that are faster than 1.9 km/s, and half by those that live longer than 0.49 ps. These medians follow whichever modes still carry the heat, so more scattering can raise them.", "By frequency, in steps of 100 cm⁻¹ from zero, the shares of the heat are 53, 19, 11, 10, 0, 0, 0, 1 and 4%, with 1% above 900. By branch, counted from the lowest at each wavevector, the first 6 carry 7, 7, 10, 7, 6 and 4%, and the other 66 together 59%.", "These are the 8 modes with the largest shares of the heat on this mesh of 270 wavevectors, each with its number of equivalent wavevectors, its frequency, speed and lifetime, and their joint share: branch 3 at q = (1/5, 0, 0), ×2, 32 cm⁻¹, 4.7 km/s, 2.9 ps, 2.2%; branch 3 at q = (0, 0, 1/3), ×2, 19 cm⁻¹, 2.8 km/s, 5.2 ps, 1.7%; branch 2 at q = (1/5, 0, 0), ×2, 18 cm⁻¹, 2.7 km/s, 5.7 ps, 1.4%; branch 3 at q = (0, 1/9, 0), ×2, 23 cm⁻¹, 3.7 km/s, 2.2 ps, 1.0%; branch 4 at q = (0, 1/9, 1/3), ×4, 34 cm⁻¹, 3.0 km/s, 1.6 ps, 0.9%; branch 2 at q = (1/5, 1/9, 0), ×4, 23 cm⁻¹, 2.7 km/s, 2.0 ps, 0.8%; branch 1 at q = (1/5, 0, 0), ×2, 14 cm⁻¹, 2.2 km/s, 5.0 ps, 0.8%; branch 2 at q = (0, 0, 1/3), ×2, 16 cm⁻¹, 2.4 km/s, 3.2 ps, 0.8%. The modes nearest Γ also stand for the longer waves that the mesh misses, so their shares, and those of the lowest frequencies, depend on the mesh. The four-phonon rates are sampled at random, so the lifetime and share of a mode that is scattered mostly that way can be far off.", "It would be 47% higher without four-phonon scattering, the same with one isotope of each element, and 1% lower by relaxation times, which treat every collision as resisting the flow. Tunnelling between modes gives 58% of it, or 0.56 W/(m K), which is left out of the shares of the heat above. Our own correction for the longest sound waves, which phono3py's mesh samples poorly, gives 3% of the conductivity. In grains of 100 nm, whose walls scatter every phonon, it is 0.95 W/(m K), or 99% as much. That includes 0.56 W/(m K) of tunnelling, which was calculated again with the walls' scattering added to the modes' widths. Of the heat in those grains, tunnelling aside, half is carried below 94 cm⁻¹ and nine tenths below 332, and the lowest three branches carry 23%. With tunnelling, the conductivity within such a grain is 1.18 W/(m K) along a, 1.06 along b and 0.62 along c. Tunnelling isn't calculated again for the mean values without four-phonon scattering and with one isotope of each element, but is held at 0.56 W/(m K).", "By the fitted force constants, the lowest optical mode at Γ is 40 cm⁻¹, moving the atoms mostly along a, with 50% of its kinetic energy on Mo, 34% on O (11% on O2) and 16% on Fe; and the lowest mode of the waves that double the cell, at q = (0, 0, 1/2), is 22 cm⁻¹, moving the atoms mostly along b, with 43% of its kinetic energy on Mo, 35% on O and 13% on Fe. Under 40 cm⁻¹ the fit can be off by tens of cm⁻¹, and can hide a weak instability. A mode can be low because its atoms are heavy, so these shares needn't show which atom is held most loosely.", "At 300 K its phonons are strongly damped. Heat then also shifts their frequencies, which is left out, and can change the value by a third or more. The widths and the four-phonon share may be too high, and the conductivity too low, since the crystal has stiff bonds, with phonons up to 982 cm⁻¹, and where such bonds swing, as in a molecular ion, this method can overstate four-phonon scattering.", "A separate calculation of its harmonic spectrum, by frozen waves, found no imaginary mode at its own wavevectors.", "The remaining notes are on the crystal's structure and ground state.", "The crystal's relaxation began in space group P-3c1 with 24 atoms in the primitive cell, and didn't keep that symmetry."]}, "run_times": {"this_property": ["Drawing of randomly displaced supercells: 4 s on 4 vCPUs (Intel Xeon).", "r²SCAN+U single point, 40 runs (spin-polarised): from 34 s (144 atoms, 2 k-points) to 2.1 min (240 atoms, 2 k-points) on 16 vCPUs, summing to 47 min.", "PBEsol+U single point, 2 runs (48 atoms, spin-polarised): 11 s (12 k-points) and 25 s (48 k-points) on 16 vCPUs (AMD EPYC).", "PBEsol+U relaxation (48 atoms, 12 k-points, spin-polarised, 9 steps): 27 s on 16 vCPUs (AMD EPYC).", "PBEsol+U single point with band energies, 2 runs (48 atoms, 48 k-points, spin-polarised): 52 s (bands at 31 k-points) and 82 s (bands at 47 k-points) on 16 vCPUs (AMD EPYC).", "PBEsol+U DFPT permittivity and Born charges with their ground state (48 atoms, 24 k-points, further k-points of its own for the field's response, spin-polarised): 2.6 min on 16 vCPUs (AMD EPYC).", "phono3py and FourPhonon, phonon Boltzmann transport with three-phonon scattering and randomly sampled four-phonon processes, after a fit of force constants to given forces (24 atoms, 270 three-phonon q-points): 8.8 min on 16 vCPUs (AMD EPYC).", "Together these used 16 vCPU-hours."]}}